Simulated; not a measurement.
{"formula": "Fe2NiPd6", "space_group": "Fmmm", "property": "Bader charges", "method": {"name": "r²SCAN, with Bader's analysis of the density", "program": "our DFT code", "known_error": "In our tests on over 100 crystals, our DFT code's and VASP's mean charges of an element differed by 0.01 e in the median, and by about 0.3 e at most, in perchlorates, where our DFT code's match a calculation with all the electrons."}, "notes": ["A Bader charge is not an oxidation state: in a salt it's usually smaller, and in an alloy it also counts how the atoms share the space.", "Our own script averages the atoms' charges, and gives any maximum of the density on a bond between two like atoms of a non-metal or metalloid to those atoms.", "Electrons between the atoms, as in an electride, count as an atom's unless the density has a maximum there.", "The remaining notes are on the crystal's structure and ground state.", "r²SCAN can give a metal moments that are too large, or that the real one lacks, and can choose the wrong order."], "values": {"mean_charges_e": {"Fe": 0.81, "Ni": 0.16, "Pd": -0.3}, "mean_basin_volumes_Å3": {"Fe": 10.2, "Ni": 11.0, "Pd": 15.7}}, "structure": {"cell": {"a": 3.915, "b": 10.901, "c": 11.785}, "sites": [["Fe", "8i", 0, 0, 0.3429], ["Ni", "4a", 0, 0, 0], ["Pd", "8h", 0, 0.3398, 0], ["Pd", "16m", 0, 0.1543, 0.1684]], "relaxed_in": "r²SCAN", "starting_structure": "a calculated one from the Alexandria database"}, "ground_state": {"method": "r²SCAN", "program": "our DFT code", "energy_above_hull_meV_per_atom": 0, "magnetic_order": "ferromagnetic"}, "run_times": {"this_property": ["Our DFT code, r²SCAN single point with Bader charges (9 atoms, 648 k-points, spin-polarised): 44 s on 16 vCPUs (AMD EPYC)."]}}